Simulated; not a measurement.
{"formula": "CaIn2S4", "space_group": "Cccm", "property": "doping limits", "method": {"name": "r²SCAN supercells of the charged native defects, at one k-point, corrected for their size, and set against HSE06's band edges", "program": "VASP 6.6.1, with our DFT code for the band edges and the permittivity, and pydefect 0.10.1 for the correction", "known_error": "Where two crystals' limits differed by 0.75 eV or more, the one with the lower value had reached the higher measured carrier density in 26 of 26 p-type pairs, mostly against three oxides, and 36 of 47 n-type ones, and in wide gaps the limits can be too hopeful by 0.7 eV or more."}, "notes": ["The limits are from vacancies of Ca, In and S; interstitial Ca, In and S; the antisites S on Ca, S on In, Ca on S, In on S, In on Ca and Ca on In. Net charges are in brackets, with any spin. With its electrons paired, each is taken at its usual charges, or, if it has none, at growing charges of both signs, up to one that is too great for it, and beyond 4 only as far as its ions' full charges lead. Unpaired electrons are tried where one of those states has a level for them. A listed state needn't be the defect's stable one anywhere in the gap, and at a high charge may include carriers that the host traps beside it. The supercell has 56 atoms, and its images lie 12.1 Å apart. There, at one mean-value k-point, away from Γ, VASP relaxed 88 defect structures with PBEsol, and then, with r²SCAN, each defect's best at each charge that it held. A relaxation stops, often at its first step in the second functional, once it is predicted to gain under 4 meV more in the first or 8 meV in the second, and that gain is counted. One that runs out of steps may have up to 50 meV left. The size correction (after Kumagai and Oba) uses a static permittivity of 10.2 to 14.9 by axis.", "A limit is the Fermi level at which the first of these native defects costs nothing, and says nothing of whether a dopant dissolves or is shallow.", "The remaining notes are on the crystal's structure and ground state.", "The gap in r²SCAN is typically 20 to 30% too narrow, by our tests."], "structure": {"cell": {"a": 6.544, "b": 10.208, "c": 10.259}, "sites": [["Ca", "4a", 0, 0, 0.25], ["In", "8l", 0.0036, 0.2813, 0], ["S", "8k", 0.25, 0.25, 0.1818], ["S", "8l", 0.2117, 0.9292, 0]], "relaxed_in": "r²SCAN", "starting_structure": "a calculated one from the Open Quantum Materials Database"}, "values": {"host_band_gap_eV": 3.11, "p_type_limit_above_valence_band_eV": 0.7, "n_type_limit_below_conduction_band_eV": 0.52, "growth_for_these_limits": "the best for each doping"}, "ground_state": {"method": "r²SCAN", "program": "our DFT code", "energy_above_hull_meV_per_atom": 41, "magnetic_order": "none"}, "notes_on_the_results": {"notes": ["Aligned by the mean electrostatic potential, HSE06's valence-band top lies 0.39 eV below r²SCAN's, and its conduction-band bottom 0.09 eV above r²SCAN's, whose gap is 2.63 eV with the supercell's settings. The chemical potentials are bounded by the crystal's competing phases, calculated in our DFT code with r²SCAN at 0 K. Any lower form of its own formula is ignored. These energies put the crystal 41 meV per atom above its competing phases of other formulas, so it is taken as level with them, which narrows the chemical potentials' range or fixes them.", "p-type limit: 0.70 eV, counted from the valence-band top into the gap. With the Fermi level there, interstitial Ca (2+) costs nothing. This is with chemical potentials, counted from the elements at 0 K, of −4.92 eV for Ca, −1.92 eV for In and 0.00 eV for S, in equilibrium with elemental S, solid CaS from the Materials Project and solid In₂S₃ from the Materials Project.", "In that growth, with the Fermi level at the valence-band top, the formation energies, in the order in which the donors would pin it, are −1.40 eV for interstitial Ca (2+), −0.60 eV for interstitial In (3+), −0.56 eV for Ca on S (4+), −0.15 eV for the S vacancy (2+), −0.08 eV for Ca on S (3+, spin 1/2), 0.04 eV for S on Ca (4+), 0.03 eV for interstitial In (2+, spin 1/2), 0.29 eV for S on Ca (3+, spin 1/2), 0.17 eV for In on Ca (+), 0.55 eV for S on In (3+), 0.47 eV for S on In (2+, spin 1/2), 0.79 eV for In on S (3+), 0.93 eV for S on Ca (2+), 0.70 eV for interstitial In (+), 2.06 eV for In on S (2+, spin 1/2), 1.10 eV for S on In (+), 1.18 eV for S on Ca (+, spin 1/2), 3.16 eV for Ca on S (2+), 2.27 eV for the S vacancy (+, spin 1/2), 3.18 eV for In on S (+) and 4.90 eV for Ca on S (+, spin 1/2). Where a defect costs more at a greater charge, by these energies it never takes that charge with the Fermi level in the gap. Interstitial Ca (2+) has 8 S at 3.02 to 3.14 Å and 4 In at 3.58 Å.", "n-type limit: 0.52 eV, counted from the conduction-band bottom into the gap. With the Fermi level there, the Ca vacancy (2−) costs nothing. This is with chemical potentials, counted from the elements at 0 K, of −3.90 eV for Ca, −0.38 eV for In and −1.03 eV for S, in equilibrium with solid CaS from the Materials Project, solid In₂S₃ from the Materials Project and solid InS from the Materials Project.", "In that growth, with the Fermi level at the conduction-band bottom, the formation energies, in the order in which the acceptors would pin it, are −1.05 eV for the Ca vacancy (2−), −0.88 eV for the In vacancy (3−), −0.27 eV for In on Ca (−), −0.30 eV for interstitial S (2−), 0.01 eV for Ca on In (−), 0.17 eV for the S vacancy (2−), 1.20 eV for S on Ca (4−), 0.71 eV for the In vacancy (2−, spin 1/2), 0.92 eV for S on Ca (2−), 1.40 eV for S on Ca (3−, spin 1/2), 2.72 eV for In on S (4−, spin 1/2), 0.84 eV for the S vacancy (−, spin 1/2), 2.53 eV for In on S (3−, spin 1), 2.17 eV for In on S (2−, spin 1/2), 1.39 eV for the Ca vacancy (−, spin 1/2), 1.56 eV for interstitial S (−, spin 1/2), 4.81 eV for Ca on S (3−, spin 1/2), 1.89 eV for In on S (−), 4.05 eV for Ca on S (2−), 2.54 eV for S on Ca (−, spin 1/2) and 4.70 eV for Ca on S (−, spin 1/2). Where a defect costs more at a greater charge, by these energies it never takes that charge with the Fermi level in the gap. For a lower form of Ca on S (2−) and Ca on S (4−) there is only a rough estimate from PBEsol, by which each would pin the Fermi level later. Around the Ca vacancy (2−), its 8 nearest S (at first 3.00 to 3.11 Å away) move about 0.1 Å outwards.", "HSE06 often falls short in a gap this wide. DD-RSH-CAM, a hybrid whose exact exchange follows the crystal's screening in r²SCAN, puts the band edges 3.6 eV apart, by our DFT code and without spin–orbit coupling. With its edges in place of HSE06's, the same defects would give a p-type limit of 0.97 eV and an n-type limit of 0.74 eV. In our tests on four oxides and nitrides, published n-type limits lay within about 0.2 eV of DD-RSH-CAM's, and three p-type ones between the two hybrids'.", "In on S (5+) and In on S (4+) are left out, since each doesn't hold that charge here, and takes electrons from the valence band or from distant atoms. Whether a defect holds a charge was tested only in PBEsol or r²SCAN, so a state that is left out might be held with the Fermi level between r²SCAN's band edge and HSE06's. A hole or an electron in a wide orbital that is made of a band's own states is taken to move with that band's edge from r²SCAN to HSE06. The formation energies above include that change, which is 0.09 eV for S on Ca (3−, spin 1/2)."]}, "run_times": {"this_property": ["Our DFT code, r²SCAN single point (14 atoms, 32 k-points): 16 s on 4 vCPUs (Intel Xeon).", "Our DFT code, HSE06 single point with band energies (14 atoms, 32 k-points, bands at 4 k-points): 4.3 min on 16 vCPUs (Intel Xeon).", "Our DFT code, r²SCAN single point with band energies (14 atoms, 75 k-points, bands at 4 k-points): 28 s on 4 vCPUs (Intel Xeon).", "Our DFT code, r²SCAN DFPT Γ-point phonons, permittivity and Born charges with their ground state (14 atoms, 48 k-points, further k-points of its own for the field's response): 32 s on 16 vCPUs (AMD EPYC).", "pydefect, finite-size charge corrections, 133 runs: 1 to 4 s each on 4 vCPUs, summing to 5.3 min.", "Our DFT code, r²SCAN DFPT permittivity and Born charges with their ground state (14 atoms, 48 k-points, further k-points of its own for the field's response): 19 s on 16 vCPUs (AMD EPYC).", "Our DFT code, RPA@r²SCAN dielectric matrix at one q-point with its ground state (14 atoms, 3 k-points, 1,429 empty bands, 150 eV screening cutoff): 50 s on 16 vCPUs (Intel Xeon).", "Our DFT code, DD-RSH-CAM single point (14 atoms, 32 k-points): 80 s on 16 vCPUs (Intel Xeon).", "Our DFT code, DD-RSH-CAM's screened stand-in single point with band energies (14 atoms, 32 k-points, bands at 4 k-points): 1.7 min on 16 vCPUs (Intel Xeon).", "Its runs, timed or not, include those on the perfect crystal, and any on an element, but not those behind its hull of competing phases."]}}